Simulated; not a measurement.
{"formula": "Rh2MnGe", "space_group": "I4/mmm", "property": "relaxed structure and ground state", "method": {"name": "LDA", "program": "dft", "in_general": "The crystal is relaxed with density functional theory in a plane-wave PAW code, using LDA, the local density approximation, with spin. DFT starts from a learned potential's guess (PET-MAD or PET-OMat) where that lies near the starting structure, and from the starting structure too where the guess goes far. A few collinear magnetic orders are tried wherever a moment survives, and the relaxation keeps the starting symmetry unless such an order lowers it. All this is at 0 K, for perfectly ordered crystals, without zero-point energy, spin–orbit coupling, a Hubbard U or long-range dispersion forces.", "caveats": ["Its PAW files were made for PBE, and in tests two programs' LDA formation energies typically differed by 0.01 eV per atom, and by 0.02 in oxides."]}, "structure": {"cell": {"a": 3.923, "c": 6.752}, "sites": [["Rh", "4d", 0, 0.5, 0.25], ["Mn", "2a", 0, 0, 0], ["Ge", "2b", 0, 0, 0.5]], "relaxed_in": "LDA", "starting_structure": "a calculated one from the Materials Project", "before_relaxation": {"space_group": "Fm-3m", "cell": {"a": 6.041}, "sites": [["Rh", "8c", 0.25, 0.25, 0.25], ["Mn", "4a", 0, 0, 0], ["Ge", "4b", 0.5, 0.5, 0.5]]}}, "values": {"volume_Å3_per_atom": 12.99, "density_g_per_cm3": 10.65, "formation_energy_eV_per_atom": -0.339, "band_gap_eV": 0.0, "magnetic_order": "antiferromagnetic", "net_spin_moment_μB_per_formula_unit": 0.0, "largest_atomic_spin_moment_μB": 3.24}, "notes_on_the_results": {"notes": ["Relaxed Rh₂MnGe: space group I4/mmm, 4 atoms in the primitive cell, 12.99 Å³ per atom, 10.65 g/cm³", "The crystal began in space group Fm-3m with 4 atoms in the primitive cell, and lost some of that symmetry.", "Neighbours: Rh has 4 Mn at 2.59 Å, 4 Ge at 2.59 Å and 4 Rh at 2.77 Å [cuboctahedron]. Mn has 8 Rh at 2.59 Å and 4 Ge at 2.77 Å [cuboctahedron]. Ge has 8 Rh at 2.59 Å and 4 Mn at 2.77 Å [cuboctahedron]. The shortest Mn–Mn distance is 3.92 Å and Ge–Ge 3.92 Å.", "Formation energy: −0.339 eV per atom, from fcc Rh (space group Fm-3m), α-Mn (space group I-43m) and Ge (space group Fd-3m).", "Magnetism: antiferromagnetic, with no net moment. Spins are parallel out to 3.92 Å, and opposed in all of the Mn–Mn pairs at 4.37 Å and in none at 5.55 Å. The spins form alternating (001) layers, 3.4 Å apart. In the usual cubic axes of the undistorted crystal, they are (100) layers. The moments within atomic spheres, whose radii are about 0.4 of each atom's shortest bond and so grow with it, are Mn ±3.24, Ge ±0.04 μB.", "This is the lowest state found from six collinear starts. On the structure to which parallel spins first relaxed, rougher runs with fewer k-points give the states these energies in meV per Mn, by the share of Mn–Mn pairs that are opposed: parallel, 0; 1/4 at 4.20 Å and half at 5.94 Å, +29; 2/3 at 4.20 Å and 1/3 at 5.94 Å, +52; this order (2/3 at 4.20 Å and none at 5.94 Å), +58. With each relaxed and with the full k-points, this state lies 87 meV per Mn below parallel spins. The list leaves out further states, from +72 up.", "This order ends lower than in the list, after a relaxation that strains the crystal by up to 12.8%.", "Parallel spins gain 58 meV per Mn by a distortion that changes the crystal's symmetry, to which an opposed order led, and the comparison allows for that.", "Band gap (LDA): none, so it is a metal. The density of states at the Fermi level, averaged over about 0.1 eV, is 0.31 per eV per atom."]}, "run_times": {"this_calculation": ["LDA single point, 11 runs (spin-polarised): from 7 s (4 atoms, 6×6×6 k-mesh) to 31 s (16 atoms, 216 k-points, light settings) on 4 vCPUs (Intel Xeon), summing to 2.8 min.", "LDA single point (16 atoms, 432 k-points, spin-polarised): 7 s on 16 vCPUs (AMD EPYC).", "LDA relaxation, 5 runs (spin-polarised): from 11 s (4 atoms, 9×9×9 k-mesh, 4 steps) to 54 s (8 atoms, 392 k-points, 10 steps) on 4 vCPUs (Intel Xeon), summing to 2.9 min.", "LDA relaxation (16 atoms, 196 k-points, spin-polarised, 4 steps): 10 s on 16 vCPUs (AMD EPYC).", "LDA single point (4 atoms, 9×9×9 k-mesh, spin-polarised, light settings): 8 s on 4 vCPUs (Intel Xeon).", "LDA single point with band energies (8 atoms, 810 k-points, bands at 205 k-points, spin-polarised): 11 s on 16 vCPUs (AMD EPYC).", "Together these used 31 vCPU-minutes."]}}